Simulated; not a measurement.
{"case": "H as an interstitial at the interface of WSi₂(110) on Si(001)", "method": "The results below are calculated by density functional theory, and not measured. Each follows the name of its functional. The learned potential PET-MAD relaxed 301 starting structures. From its lowest, the roomiest holes and displacements of the best, r²SCAN in our DFT code (PAW, 500 eV, Gaussian smearing of 0.1 eV) relaxed 36 to 0.02 eV/Å on a shifted 3×2 k-mesh, and gave the listed sites' values on 6×4. The slab has a dipole correction. Its two ends are held, at the distance that PET-MAD's relaxation or else the clean cell gave, unless r²SCAN's stress across it was over 0.3 GPa and so reset that. HSE06, also in our DFT code, ran on the whole cell at r²SCAN's structures. Its value is its difference from r²SCAN on 3×2, added to r²SCAN's. Taking that on 2×1 instead moves the energies and shifts that are given by up to 0.03 eV. Band edges are the bulk crystal's in the same functional, placed in the cell by the potential at its atoms. For the lower density, only each region's lowest site, and any undistorted rival of a distorted one, were relaxed again by r²SCAN in a wider cell, with spin where they had it and values on 2×3. The meshes leave a change of under about 0.03 eV between the densities unresolved. A site has spin only where a moment is given. Nothing has spin–orbit coupling.", "check_against_measurements": "This method failed its check against measurements: r²SCAN missed 14 segregation and partition energies at silicides and germanides by 0.46 eV (root mean square), against 0.28 eV for guessing zero, though nearly all of those rest on one study each and about half weren't at equilibrium. Its shifts at the lowest site missed 22 measured changes in the effective barrier, mostly at unknown densities of dopant, by 0.26 eV, against 0.29 eV for guessing no change, and had the right sign for only 11 of the 15 that were 0.1 eV or more. No measurement tested the segregation energy from the semiconductor's interior, which site is lowest, the barriers themselves, or any value in HSE06 or at the lower density.", "numerical_checks": "In 24 cases at contacts, r²SCAN single points in VASP came within 0.08 eV of our DFT code's for one segregation energy each and any shift, and a finer k-mesh moved those by up to 0.04 eV. A longer search found no lower site for that energy but for a form of Se in Si that only a dense sheet can take. A slab thinner by a fifth moved four dopants' energies at one contact by up to 0.07 eV from the semiconductor's interior and 0.13 eV from the metal's.", "limits": "This is one ordered interface at 0 K, with one dopant atom in each cell. It has no steps, dislocations, vacancies, clusters or second phases, which can dominate a real sample, and nothing tests whether so much of the dopant would dissolve.", "interface": "Calculated figures here are r²SCAN's, unless another method is named. WSi₂ (C11b, space group I4/mmm, with a = 3.21 and c = 7.80 Å before straining) is laid with its (110) face on Si(001), and its [1 −1 1] direction along the semiconductor's [1 1 0]. The semiconductor has r²SCAN's own lattice, and the contact is strained to fit it, by +2.3% along that direction and −1.9% across it, with a shear strain of 0.3%. This orientation was picked because it fits a small cell, and needn't be the one in which a real film grows. The Si ends in a plane of 6 Si, with 2 bonds between those atoms. The next plane has 1 Si, and the one over it 10 Si and 5 W. At the interface, 1 Si lies off the contact's own sites, and is counted with it. The bonds from the semiconductor to the contact, up to 1.2 times the sum of the covalent radii, are 6 Si–W of 2.44 to 2.66 Å and 4 Si–Si of 2.41 to 2.55 Å. The slab has 29 Å of the semiconductor under 16 Å of the contact. The contact's far face is held on the strained crystal's sites, and is bare. Hydrogen closes every bond of the semiconductor's far face. The learned potential PET-MAD searched over where each crystal ends and how the two lie, with single atoms of W and Si added or removed, and r²SCAN relaxed 10 of its lowest structures. The lowest of those was taken. Short anneals with that potential then found no lower arrangement of the same atoms. The search may have missed a lower structure, and kept only abrupt ones, so any mixing or further reaction of the two crystals is left out. The structure wasn't compared with a measured one.", "definitions": "The segregation energy is that of the cell with H on the lowest site found at the interface, less that with it on the lowest found in one side's interior, both as an interstitial. It is negative where the dopant prefers the interface, which reaches from about 3.6 Å under the boundary to 3.3 Å over it. The boundary is the height at which Si, below, meets WSi₂. The energies in sites count from that lowest site at the interface. Every cell is neutral and has one dopant, so in an interior too the dopants form a sheet. Its carriers can pass to the other side, 1 to 2 nm away, so that reference isn't a bulk crystal's at a set Fermi level. The shift is the doped cell's barrier for electrons less the clean cell's, from the electrostatic potential at the deep atoms of each side, so that it includes any band bending in the first 1 to 2 nm. The barrier for holes changes by as much the other way. A barrier lies between the Fermi level and a band edge of bulk Si, and is negative where the Fermi level is in that band. H was also tried in place of Si or W, with DFT only where the potential put that near the lowest. Sites that replace different atoms are compared at the chemical potentials that the crystals Si and WSi₂ set.", "dopant_density_in_1e14_per_cm2": 1.12, "segregation_energy_eV": {"from the interior of Si": {"r2SCAN": -1.93, "HSE06": -2.11}, "from the interior of WSi₂": {"r2SCAN": -1.62, "HSE06": -1.63}}, "electron_barrier_shift_eV": {"r2SCAN": -0.03, "HSE06": -0.06}, "lowest_site_at_the_interface": {"relaxed_in": "r2SCAN", "place": "the interface", "sort": "as an interstitial", "height_over_the_boundary_A": 0.4, "neighbours": "1 W at 1.77 Å"}, "partition_energy_eV": {"inside WSi₂ less inside Si": {"r2SCAN": -0.31, "HSE06": -0.48}}, "barriers_eV": {"r2SCAN": {"clean": {"for electrons": 0.59, "for holes": 0.19}, "doped": {"for electrons": 0.56, "for holes": 0.22}}, "HSE06": {"clean": {"for electrons": 0.83, "for holes": 0.32}, "doped": {"for electrons": 0.77, "for holes": 0.38}}}, "at_a_lower_density_in_r2SCAN": {"dopant_density_in_1e14_per_cm2": 0.56, "segregation_energy_eV": {"from the interior of Si": -1.89, "from the interior of WSi₂": -1.62}, "electron_barrier_shift_eV": -0.01, "neighbours_at_the_interface": "1 W at 1.77 Å"}, "sites": [{"relaxed_in": "r2SCAN", "place": "the interior of Si", "sort": "as an interstitial", "height_over_the_boundary_A": -15.8, "neighbours": "2 Si at 1.61 Å", "counts_as_the_interface": false, "energy_eV": {"r2SCAN": 1.93, "HSE06": 2.11}, "raises_the_upper_ends_levels_against_the_lowers_by_eV": {"r2SCAN": 0.62}}, {"relaxed_in": "r2SCAN", "place": "the interface", "sort": "as an interstitial", "height_over_the_boundary_A": 0.2, "neighbours": "2 Si at 1.64 to 1.71 Å", "counts_as_the_interface": true, "energy_eV": {"r2SCAN": 0.21}, "electron_barrier_shift_eV": {"r2SCAN": 0.03}}, {"relaxed_in": "r2SCAN", "place": "the interface", "sort": "as an interstitial", "height_over_the_boundary_A": 0.4, "neighbours": "1 Si at 1.69 Å and 1 W at 1.84 Å", "counts_as_the_interface": true, "energy_eV": {"r2SCAN": 0.2}, "electron_barrier_shift_eV": {"r2SCAN": 0.03}}, {"relaxed_in": "r2SCAN", "place": "the interface", "sort": "as an interstitial", "height_over_the_boundary_A": 0.4, "neighbours": "1 W at 1.77 Å", "counts_as_the_interface": true, "energy_eV": {"r2SCAN": 0.0, "HSE06": 0.0}, "electron_barrier_shift_eV": {"r2SCAN": -0.03, "HSE06": -0.06}}, {"relaxed_in": "r2SCAN", "place": "the interface", "sort": "as an interstitial", "height_over_the_boundary_A": 0.5, "neighbours": "1 W at 1.76 Å", "counts_as_the_interface": true, "energy_eV": {"r2SCAN": 0.1, "HSE06": 0.11}, "electron_barrier_shift_eV": {"r2SCAN": -0.03, "HSE06": -0.04}}, {"relaxed_in": "r2SCAN", "place": "the interior of WSi₂", "sort": "as an interstitial", "height_over_the_boundary_A": 7.7, "neighbours": "2 Si at 1.78 to 1.83 Å and 2 W at 1.84 to 1.86 Å", "counts_as_the_interface": false, "energy_eV": {"r2SCAN": 1.62, "HSE06": 1.63}}], "change_in_an_electrons_potential_energy": {"about": "In r²SCAN, with the dopant on that lowest site: the median over the other atoms in slices of 4 Å, against the deep atoms of Si.", "height_over_the_boundary_A": [-29, -26, -22, -18, -14, -10, -6, -2, 2, 6, 10, 15], "eV": [0.0, 0.0, 0.0, 0.0, 0.0, 0.0, -0.01, 0.0, -0.01, -0.01, 0.02, 0.05]}, "structures": {"about": "Cartesian positions in Å, both relaxed in r²SCAN. The doped one has the lowest site at the interface, and began from PET-MAD's relaxed structure. Atoms count from 1.", "cell": [[-7.6993, 0.0, 0.0], [-3.8496, -11.5489, 0.0], [0.0, 0.0, 58.7165]], "boundary_z": 36.51, "held_atoms": [1, 2, 9, 10, 17, 18, 25, 26, 33, 34, 41, 42, 49, 50, 51, 52, 53, 54, 55, 56, 57, 58, 59, 60, 196, 198, 199, 200, 201, 202, 208, 210, 211, 212, 213, 214, 220, 222, 223, 224, 225, 226, 232, 234, 235, 236, 237, 238, 244, 246, 247, 248, 249, 250], "clean": ["Si -3.859 -9.932 7.873", "Si -5.785 -1.885 9.159", "Si -9.632 -11.513 10.518", "Si -3.857 -3.852 11.878", "Si -3.856 -1.927 13.238", "Si -1.930 -5.773 14.601", "Si -1.929 -3.848 15.961", "Si -7.703 -7.699 17.323", "Si -3.859 -6.082 7.873", "Si -9.634 -9.584 9.159", "Si -9.632 -7.663 10.518", "Si -3.857 -0.002 11.878", "Si -7.705 -9.626 13.239", "Si -1.930 -1.924 14.600", "Si -1.929 0.001 15.960", "Si -7.703 -3.848 17.323", "Si -7.709 -9.932 7.874", "Si -1.935 -1.885 9.159", "Si -5.782 -11.513 10.518", "Si -7.707 -3.852 11.878", "Si -7.705 -1.927 13.238", "Si -5.780 -5.773 14.601", "Si -5.778 -3.848 15.961", "Si -3.853 -7.699 17.323", "Si -7.709 -6.082 7.873", "Si -5.784 -9.584 9.159", "Si -5.782 -7.664 10.518", "Si -0.007 -0.002 11.878", "Si -3.856 -9.626 13.239", "Si -5.780 -1.924 14.599", "Si -5.779 0.001 15.960", "Si -3.853 -3.848 17.323", "Si -7.709 -2.233 7.873", "Si -5.784 -5.735 9.158", "Si -5.783 -3.814 10.518", "Si -3.857 -7.701 11.878", "Si -3.856 -5.776 13.239", "Si -9.630 -9.623 14.600", "Si -9.628 -7.698 15.961", "Si -3.853 0.001 17.321", "Si -3.860 -2.232 7.873", "Si -1.935 -5.735 9.158", "Si -1.933 -3.814 10.518", "Si -7.707 -7.701 11.878", "Si -7.705 -5.776 13.239", "Si -5.780 -9.623 14.600", "Si -5.778 -7.698 15.961", "Si -0.004 0.000 17.322", "H -3.859 -11.405 7.671", "H -3.859 -9.365 6.501", "H -3.859 -5.514 6.500", "H -3.860 -7.555 7.669", "H -7.709 -9.366 6.501", "H -7.709 -11.405 7.672", "H -7.709 -7.556 7.669", "H -7.709 -5.515 6.500", "H -7.709 -3.706 7.670", "H -7.709 -1.666 6.500", "H -3.860 -1.665 6.500", "H -3.859 -3.705 7.670", "Si -7.701 -5.773 18.683", "Si -5.776 -9.625 20.045", "Si -5.774 -7.700 21.403", "Si -3.850 -11.547 22.775", "Si -3.846 -9.618 24.134", "Si -5.771 -1.928 25.496", "Si -9.614 -11.547 26.852", "Si -3.850 -3.865 28.211", "Si -7.701 -1.923 18.684", "Si -5.776 -5.773 20.045", "Si -5.775 -3.847 21.405", "Si -3.849 -7.701 22.763", "Si -3.850 -5.778 24.123", "Si -9.616 -9.620 25.493", "Si -9.612 -7.689 26.847", "Si -7.691 -11.539 28.219", "Si -3.852 -5.773 18.683", "Si -9.626 -9.625 20.045", "Si -9.624 -7.700 21.402", "Si -3.848 0.000 22.772", "Si -7.694 -9.620 24.129", "Si -1.924 -1.926 25.498", "Si -5.771 -11.540 26.851", "Si -7.697 -3.874 28.206", "Si -3.852 -1.922 18.684", "Si -1.926 -5.773 20.045", "Si -1.926 -3.848 21.406", "Si -7.699 -7.699 22.763", "Si -7.699 -5.773 24.119", "Si -5.772 -9.613 25.496", "Si -5.778 -7.687 26.862", "Si -3.843 -11.544 28.205", "Si -7.701 -9.625 18.683", "Si -1.927 -1.923 20.046", "Si -1.924 0.001 21.410", "Si -7.699 -3.845 22.766", "Si -7.698 -1.924 24.135", "Si -5.777 -5.778 25.481", "Si -5.772 -3.863 26.847", "Si -3.836 -7.678 28.200", "Si -3.852 -9.625 18.683", "Si -5.776 -1.921 20.046", "Si -9.624 -11.547 21.411", "Si -3.850 -3.849 22.768", "Si -3.847 -1.927 24.133", "Si -1.922 -5.775 25.478", "Si -1.925 -3.862 26.849", "Si -7.703 -7.688 28.235", "Si -3.843 -1.934 29.552", "Si -1.915 -5.759 30.998", "Si -1.865 -3.809 32.357", "Si -7.686 -7.743 33.698", "Si -7.615 -5.819 35.029", "Si -5.830 -9.978 36.377", "Si -7.712 -9.616 29.594", "Si -1.910 -1.951 30.899", "Si -1.946 -0.008 32.196", "Si -7.570 -3.871 33.666", "Si -7.629 -1.985 35.102", "Si -7.695 -1.941 29.536", "Si -5.743 -5.791 30.966", "Si -5.698 -3.829 32.271", "Si -3.848 -7.702 33.745", "Si -3.809 -5.706 35.059", "Si -9.666 -10.299 36.232", "Si -3.846 -9.600 29.543", "Si -5.777 -1.930 30.890", "Si -5.871 -0.021 32.250", "Si -3.818 -3.772 33.709", "Si -3.863 -1.732 34.974", "Si -9.541 -5.638 36.378", "Si -3.825 -5.777 29.597", "Si -9.660 -9.606 30.946", "Si -9.631 -7.699 32.352", "Si -7.743 -11.502 33.479", "Si -7.717 -9.713 34.992", "Si -2.394 -0.835 36.584", "Si -7.690 -5.770 29.617", "Si -5.753 -9.601 30.909", "Si -5.754 -7.723 32.338", "Si -0.096 -0.054 33.645", "Si -3.905 -9.700 35.030", "Si -5.749 -1.143 36.285", "Si -4.733 -11.378 38.535", "W -2.192 -2.159 38.755", "Si -6.703 -10.239 40.854", "Si -3.483 -9.100 38.624", "W -4.146 -0.997 40.884", "Si -8.623 -9.089 43.136", "Si -5.411 -7.937 40.877", "W -9.902 -11.409 43.165", "Si -7.344 -6.800 43.137", "Si -4.757 -2.187 38.504", "W -6.052 -4.476 38.666", "Si -6.702 -0.994 40.865", "Si -7.362 -11.358 38.553", "W -7.973 -3.323 40.913", "Si -4.770 -11.390 43.148", "Si -9.256 -10.248 40.815", "W -2.205 -2.167 43.164", "Si -3.492 -9.110 43.139", "Si -4.733 -6.825 38.533", "W -6.044 -9.110 38.731", "Si -6.699 -5.640 40.864", "Si -3.510 -4.477 38.669", "W -7.990 -7.931 40.917", "Si -8.619 -4.470 43.154", "Si -5.409 -3.320 40.867", "W -9.910 -6.786 43.174", "Si -7.334 -2.177 43.144", "Si -8.592 -4.513 38.668", "W -9.892 -6.735 38.684", "Si -2.860 -3.321 40.901", "Si -7.336 -2.198 38.634", "W -4.142 -5.634 40.918", "Si -4.769 -2.151 43.139", "Si -1.560 -0.989 40.881", "W -6.057 -4.475 43.172", "Si -7.344 -11.418 43.130", "Si -8.620 -9.021 38.434", "W -9.916 -11.390 38.593", "Si -2.854 -7.940 40.876", "Si -7.331 -6.887 38.595", "W -4.119 -10.256 40.919", "Si -4.773 -6.778 43.153", "Si -9.274 -5.647 40.875", "W -6.057 -9.100 43.171", "Si -3.493 -4.490 43.149", "Si -1.346 -3.157 36.653", "Si -5.716 -5.312 36.401", "Si -2.846 -7.933 45.414", "W -4.130 -10.253 45.430", "Si -4.769 -6.777 47.685", "Si -9.265 -5.645 45.417", "W -6.054 -9.098 47.687", "Si -6.692 -5.619 49.948", "Si -3.489 -4.489 47.685", "W -7.977 -7.943 49.948", "Si -8.617 -4.464 52.216", "Si -5.412 -3.338 49.948", "W -9.902 -6.788 52.216", "Si -7.337 -2.183 52.217", "Si -6.697 -10.242 45.411", "W -4.129 -1.014 45.426", "Si -8.618 -9.087 47.683", "Si -5.417 -7.956 45.415", "W -9.903 -11.408 47.685", "Si -2.842 -7.928 49.948", "Si -7.339 -6.800 47.684", "W -4.127 -10.253 49.948", "Si -4.767 -6.774 52.216", "Si -9.262 -5.647 49.948", "W -6.052 -9.098 52.216", "Si -3.488 -4.493 52.217", "Si -2.845 -3.311 45.418", "W -4.131 -5.633 45.433", "Si -4.768 -2.155 47.685", "Si -1.564 -1.023 45.417", "W -6.053 -4.477 47.687", "Si -6.692 -0.999 49.948", "Si -7.339 -11.420 47.685", "W -7.977 -3.323 49.948", "Si -4.767 -11.393 52.216", "Si -9.262 -10.267 49.948", "W -2.203 -2.168 52.216", "Si -3.488 -9.112 52.217", "Si -6.694 -1.000 45.411", "W -7.981 -3.321 45.428", "Si -4.769 -11.395 47.685", "Si -9.264 -10.264 45.411", "W -2.204 -2.167 47.687", "Si -6.692 -10.238 49.948", "Si -3.489 -9.110 47.686", "W -4.127 -1.014 49.948", "Si -8.617 -9.083 52.216", "Si -5.412 -7.957 49.948", "W -9.902 -11.408 52.216", "Si -7.337 -6.802 52.217", "Si -6.695 -5.622 45.413", "W -7.981 -7.943 45.430", "Si -8.618 -4.466 47.685", "Si -5.414 -3.333 45.413", "W -9.903 -6.788 47.688", "Si -2.842 -3.309 49.948", "Si -7.338 -2.179 47.685", "W -4.127 -5.633 49.948", "Si -4.767 -2.154 52.216", "Si -1.563 -1.028 49.948", "W -6.052 -4.478 52.216", "Si -7.337 -11.422 52.217"], "doped": ["Si -3.859 -9.932 7.863", "Si -5.785 -1.885 9.149", "Si -9.632 -11.513 10.508", "Si -3.857 -3.851 11.868", "Si -3.855 -1.925 13.229", "Si -1.929 -5.771 14.591", "Si -1.927 -3.846 15.952", "Si -7.701 -7.696 17.314", "Si -3.859 -6.082 7.863", "Si -9.634 -9.584 9.149", "Si -9.632 -7.663 10.508", "Si -3.857 -0.001 11.869", "Si -7.705 -9.624 13.229", "Si -1.929 -1.922 14.590", "Si -1.927 0.003 15.951", "Si -7.701 -3.845 17.314", "Si -7.709 -9.932 7.864", "Si -1.935 -1.885 9.149", "Si -5.782 -11.513 10.508", "Si -7.706 -3.851 11.868", "Si -7.704 -1.926 13.229", "Si -5.779 -5.771 14.591", "Si -5.777 -3.846 15.952", "Si -3.852 -7.696 17.314", "Si -7.709 -6.082 7.863", "Si -5.784 -9.584 9.149", "Si -5.782 -7.663 10.508", "Si -0.007 -0.001 11.869", "Si -3.855 -9.624 13.229", "Si -5.779 -1.922 14.590", "Si -5.777 0.003 15.951", "Si -3.852 -3.845 17.314", "Si -7.709 -2.233 7.863", "Si -5.784 -5.735 9.148", "Si -5.782 -3.814 10.508", "Si -3.857 -7.700 11.869", "Si -3.855 -5.775 13.230", "Si -9.629 -9.621 14.591", "Si -9.627 -7.696 15.952", "Si -3.852 0.004 17.312", "Si -3.860 -2.232 7.863", "Si -1.935 -5.735 9.148", "Si -1.933 -3.814 10.508", "Si -7.706 -7.700 11.869", "Si -7.704 -5.775 13.230", "Si -5.779 -9.621 14.590", "Si -5.777 -7.696 15.952", "Si -0.002 0.004 17.312", "H -3.859 -11.405 7.661", "H -3.859 -9.365 6.491", "H -3.859 -5.514 6.490", "H -3.860 -7.555 7.659", "H -7.709 -9.365 6.491", "H -7.709 -11.405 7.662", "H -7.709 -7.555 7.659", "H -7.709 -5.515 6.490", "H -7.709 -3.706 7.660", "H -7.709 -1.666 6.490", "H -3.860 -1.665 6.490", "H -3.859 -3.705 7.660", "Si -7.699 -5.770 18.674", "Si -5.774 -9.621 20.036", "Si -5.772 -7.695 21.394", "Si -3.847 -11.541 22.766", "Si -3.843 -9.613 24.126", "Si -5.767 -1.921 25.488", "Si -9.610 -11.540 26.844", "Si -3.847 -3.859 28.203", "Si -7.699 -1.920 18.675", "Si -5.774 -5.769 20.036", "Si -5.772 -3.842 21.396", "Si -3.846 -7.696 22.755", "Si -3.848 -5.772 24.114", "Si -9.613 -9.614 25.484", "Si -9.608 -7.682 26.837", "Si -7.687 -11.532 28.214", "Si -3.850 -5.769 18.674", "Si -9.624 -9.621 20.036", "Si -9.622 -7.695 21.394", "Si -3.845 0.005 22.764", "Si -7.691 -9.614 24.121", "Si -1.921 -1.919 25.491", "Si -5.768 -11.534 26.843", "Si -7.692 -3.866 28.199", "Si -3.850 -1.919 18.675", "Si -1.924 -5.769 20.036", "Si -1.923 -3.843 21.397", "Si -7.697 -7.694 22.754", "Si -7.696 -5.767 24.109", "Si -5.769 -9.607 25.488", "Si -5.774 -7.680 26.853", "Si -3.839 -11.536 28.197", "Si -7.699 -9.621 18.674", "Si -1.924 -1.918 20.037", "Si -1.921 0.005 21.401", "Si -7.696 -3.839 22.757", "Si -7.695 -1.918 24.127", "Si -5.774 -5.772 25.472", "Si -5.769 -3.857 26.838", "Si -3.832 -7.670 28.191", "Si -3.850 -9.621 18.674", "Si -5.774 -1.917 20.037", "Si -9.621 -11.543 21.403", "Si -3.848 -3.844 22.759", "Si -3.844 -1.921 24.125", "Si -1.919 -5.767 25.469", "Si -1.921 -3.855 26.842", "Si -7.700 -7.680 28.225", "Si -3.840 -1.929 29.546", "Si -1.909 -5.752 30.990", "Si -1.856 -3.801 32.347", "Si -7.684 -7.740 33.692", "Si -7.600 -5.823 35.032", "Si -5.819 -9.969 36.373", "Si -7.709 -9.605 29.586", "Si -1.905 -1.941 30.890", "Si -1.946 0.004 32.184", "Si -7.564 -3.869 33.665", "Si -7.604 -1.969 35.080", "Si -7.690 -1.933 29.528", "Si -5.736 -5.786 30.960", "Si -5.695 -3.823 32.264", "Si -3.840 -7.694 33.744", "Si -3.811 -5.676 35.037", "Si -9.657 -10.320 36.211", "Si -3.842 -9.591 29.534", "Si -5.775 -1.921 30.885", "Si -5.867 -0.010 32.244", "Si -3.809 -3.747 33.692", "Si -3.844 -1.714 34.963", "Si -9.538 -5.532 36.347", "Si -3.820 -5.770 29.589", "Si -9.656 -9.598 30.937", "Si -9.628 -7.690 32.344", "Si -7.739 -11.484 33.474", "Si -7.706 -9.701 34.996", "Si -2.403 -0.816 36.584", "Si -7.683 -5.764 29.610", "Si -5.750 -9.590 30.900", "Si -5.748 -7.715 32.336", "Si -0.097 -0.043 33.629", "Si -3.896 -9.700 35.024", "Si -5.736 -1.135 36.268", "Si -4.733 -11.387 38.528", "W -2.195 -2.168 38.751", "Si -6.699 -10.247 40.855", "Si -3.504 -9.131 38.636", "W -4.144 -1.001 40.882", "Si -8.622 -9.089 43.138", "Si -5.413 -7.940 40.878", "W -9.901 -11.409 43.159", "Si -7.342 -6.801 43.142", "Si -4.761 -2.183 38.496", "W -6.058 -4.474 38.667", "Si -6.699 -0.996 40.866", "Si -7.364 -11.365 38.536", "W -7.973 -3.327 40.902", "Si -4.769 -11.390 43.148", "Si -9.255 -10.257 40.824", "W -2.203 -2.170 43.157", "Si -3.490 -9.113 43.138", "Si -4.753 -6.822 38.541", "W -6.046 -9.113 38.734", "Si -6.700 -5.642 40.864", "Si -3.525 -4.472 38.654", "W -8.000 -7.920 40.902", "Si -8.616 -4.469 43.158", "Si -5.408 -3.321 40.865", "W -9.910 -6.787 43.167", "Si -7.334 -2.179 43.143", "Si -8.588 -4.513 38.668", "W -9.898 -6.758 38.619", "Si -2.860 -3.323 40.896", "Si -7.334 -2.192 38.624", "W -4.133 -5.644 40.897", "Si -4.767 -2.152 43.138", "Si -1.562 -0.993 40.875", "W -6.054 -4.478 43.161", "Si -7.343 -11.422 43.131", "Si -8.594 -9.062 38.506", "W -9.916 -11.388 38.597", "Si -2.851 -7.933 40.874", "Si -7.332 -6.894 38.585", "W -4.117 -10.256 40.909", "Si -4.772 -6.779 43.153", "Si -9.266 -5.637 40.902", "W -6.058 -9.098 43.160", "Si -3.493 -4.491 43.150", "Si -1.293 -3.101 36.663", "Si -5.708 -5.307 36.403", "Si -2.846 -7.933 45.416", "W -4.129 -10.252 45.425", "Si -4.769 -6.777 47.685", "Si -9.264 -5.646 45.418", "W -6.053 -9.099 47.685", "Si -6.692 -5.619 49.948", "Si -3.489 -4.490 47.685", "W -7.977 -7.943 49.948", "Si -8.617 -4.464 52.216", "Si -5.412 -3.338 49.948", "W -9.902 -6.788 52.216", "Si -7.337 -2.183 52.217", "Si -6.695 -10.242 45.411", "W -4.127 -1.015 45.422", "Si -8.618 -9.086 47.684", "Si -5.416 -7.957 45.415", "W -9.902 -11.408 47.683", "Si -2.842 -7.928 49.948", "Si -7.339 -6.800 47.685", "W -4.127 -10.253 49.948", "Si -4.767 -6.774 52.216", "Si -9.262 -5.647 49.948", "W -6.052 -9.098 52.216", "Si -3.488 -4.493 52.217", "Si -2.844 -3.311 45.418", "W -4.130 -5.633 45.428", "Si -4.767 -2.155 47.686", "Si -1.563 -1.025 45.416", "W -6.053 -4.478 47.685", "Si -6.692 -0.999 49.948", "Si -7.338 -11.421 47.685", "W -7.977 -3.323 49.948", "Si -4.767 -11.393 52.216", "Si -9.262 -10.267 49.948", "W -2.203 -2.168 52.216", "Si -3.488 -9.112 52.217", "Si -6.692 -1.000 45.411", "W -7.979 -3.322 45.424", "Si -4.768 -11.395 47.686", "Si -9.263 -10.266 45.412", "W -2.203 -2.168 47.684", "Si -6.692 -10.238 49.948", "Si -3.489 -9.111 47.686", "W -4.127 -1.014 49.948", "Si -8.617 -9.083 52.216", "Si -5.412 -7.957 49.948", "W -9.902 -11.408 52.216", "Si -7.337 -6.802 52.217", "Si -6.693 -5.621 45.415", "W -7.980 -7.944 45.424", "Si -8.617 -4.465 47.686", "Si -5.413 -3.334 45.414", "W -9.903 -6.788 47.685", "Si -2.842 -3.309 49.948", "Si -7.337 -2.180 47.686", "W -4.127 -5.633 49.948", "Si -4.767 -2.154 52.216", "Si -1.563 -1.028 49.948", "W -6.052 -4.478 52.216", "Si -7.337 -11.422 52.217", "H -9.978 -7.273 36.925"]}, "run_times": ["r²SCAN relaxation in our DFT code, 36 runs (250 to 251 atoms): 324 to 848 s each on 16 vCPUs (AMD EPYC, Intel Xeon).", "search of the dopant's sites with the learned potential PET-MAD (250 atoms): 1,016 s on 16 vCPUs (Intel Xeon).", "r²SCAN single point in our DFT code, 12 runs (2 to 251 atoms): 3 to 878 s each on 16 vCPUs (AMD EPYC, Intel Xeon).", "r²SCAN relaxation in our DFT code, 6 runs (251 to 501 atoms): 586 to 1,631 s each on 32 vCPUs (AMD EPYC).", "r²SCAN single point in our DFT code, 11 runs (251 to 501 atoms): 261 to 765 s each on 32 vCPUs (AMD EPYC).", "run in our DFT code that needed a larger machine (251 atoms): 1,013 s on 16 vCPUs (AMD EPYC).", "HSE06 single point in our DFT code, 9 runs (250 to 251 atoms): 122 to 544 s each on 32 vCPUs (AMD EPYC).", "HSE06 single point in our DFT code (250 atoms): 229 s on 16 vCPUs (AMD EPYC).", "r²SCAN band edges of a bulk crystal in our DFT code, 2 runs (2 atoms): 5 s each on 16 vCPUs (AMD EPYC).", "HSE06 band edges of a bulk crystal in our DFT code (2 atoms): 7 s on 16 vCPUs (AMD EPYC)."]}